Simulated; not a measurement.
{"formula": "La6IrAg2", "space_group": "P2_1/c", "property": "magnetic ground state among collinear orders", "method": {"name": "r²SCAN", "program": "dft", "known_error": "On metals with no moment on V to Ni or in an f shell in our tests, it told rightly whether a magnet has a net moment or is an antiferromagnet in 4 of 7, gave moments to 7 of 18 that have no magnetic order, and made weak magnets' moments several times too large. Its competing phases and elements may have used any of our builds. Put on one zero, their energies agreed within 0.13 meV per atom in nine of ten, but about one magnetic run in fifty ended in another state."}, "notes": ["The moments are spins alone, and a site's is that within a sphere whose radius is about 0.4 of its atom's shortest bond.", "A label such as La1 counts that element's sites, in the structure's order.", "The values with spin–orbit coupling rest on a further run, with no atom moved and the spins started along c. All the others leave it out."], "caution": "Some of these results are doubtful; see the notes after them.", "structure": {"cell": {"a": 7.079, "b": 7.767, "c": 12.645, "beta": 121.09}, "sites": [["La", "4e", 0.1161, 0.0287, 0.2536], ["La", "4e", 0.2342, 0.6826, 0.0585], ["La", "4e", 0.3793, 0.1926, 0.0604], ["Ir", "2a", 0, 0, 0], ["Ag", "4e", 0.3229, 0.1032, 0.7651]], "relaxed_in": "r²SCAN", "starting_structure": "a calculated one from the Alexandria database"}, "values": {"magnetic_order": "ferromagnetic", "kind_of_order_is_decided_in_this_method": false, "net_moment_μB_per_formula_unit": 1.12, "magnetisation_T": 0.044, "site_moments_μB": {"La1": 0.06, "La2": 0.06, "La3": 0.03}, "spin_polarisation_at_fermi_level_percent": -3, "with_spin_orbit": {"net_spin_moment_μB_per_formula_unit": 1.08}, "without_it_on_the_same_k_points": {"net_spin_moment_μB_per_formula_unit": 1.1}, "list_of_orders": [{"order": "parallel spins", "energy_meV_per_magnetic_atom": 0}, {"order": "no moments", "energy_meV_per_magnetic_atom": 5.0}]}, "ground_state": {"method": "r²SCAN", "program": "dft", "energy_above_hull_meV_per_atom": 56}, "notes_on_the_results": {"notes": ["By their coarse meshes of k-points, the list's energies can be several meV off.", "The polarisation is averaged over about 0.1 eV, and is negative since it favours the minority spin.", "The magnetic order is undecided, since the lowest states are too close to rank with confidence. One of them has no moments, and the values are for another. DFT often gives a metal weak moments that the real one lacks, so this one's may not be real.", "No state is clearly lower than this one, of those found from 11 collinear starts. The list's distances and energies, per La, are from rougher runs with fewer k-points, on the structure relaxed from parallel spins. With the two compared states relaxed and with the full k-points, the best other state lies 2.8 meV per La higher. Most of the moment lies outside the spheres of the atoms that count as magnetic, so these energies aren't couplings between those atoms' spins. One rougher run, whose opposed spins are slight within the atomic spheres, ended 0.6 meV per La below parallel spins, and isn't counted among the other states."]}}